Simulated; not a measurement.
{"formula": "LiTiPdGa", "space_group": "F-43m", "property": "elastic stiffness", "method": {"name": "r²SCAN, from the stresses under strains of about 1% with the atoms relaxed, at 0 K", "program": "dft", "known_error": "In our tests of r²SCAN on semiconductors and insulators without moments, the bulk modulus was typically 6% from the measured one (167 crystals), and the shear modulus 4%, mostly too high (57)."}, "notes": ["The constants are the independent ones, in Voigt's notation.", "The first three moduli are a polycrystal's, as Hill's means of Reuss's and Voigt's bounds, and they give the sound speeds and the Debye temperature. The hydrostatic bulk modulus is a single crystal's, in the limit of zero pressure. The minimum conductivity is Cahill's estimate of what vibrations alone would carry in the same solid fully disordered, at high temperature, and isn't the crystal's.", "An elastically stable crystal can still have unstable vibrations.", "The remaining notes are on the crystal's structure and ground state.", "In an intermetallic compound, boride, carbide or silicide of a transition metal, the gap in r²SCAN can be too wide as well as too narrow."], "caution": "Some of these results are doubtful; see the notes after them.", "values": {"bulk_modulus_GPa": 128, "shear_modulus_GPa": 67.4, "young_modulus_GPa": 172, "poisson_ratio": 0.28, "elastically_stable": true, "elastic_constants_GPa": {"C11": 170, "C12": 107, "C44": 111}, "density_g_per_cm3": 6.78, "hydrostatic_bulk_modulus_GPa": 128, "bulk_modulus_bounds_GPa": [128, 128], "shear_modulus_bounds_GPa": [55.5, 79.4], "universal_anisotropy_index": 2.2, "bulk_over_shear_modulus": 1.9, "young_moduli_along_x_y_z_GPa": [88.0, 88.0, 88.0], "linear_compressibilities_along_x_y_z_per_TPa": [2.6, 2.6, 2.6], "longitudinal_sound_speed_km_per_s": 5.67, "transverse_sound_speed_km_per_s": 3.15, "mean_sound_speed_km_per_s": 3.51, "debye_temperature_K": 432, "minimum_lattice_thermal_conductivity_W_per_m_K": 1.1}, "structure": {"cell": {"a": 6.092}, "sites": [["Li", "4a", 0, 0, 0], ["Ti", "4c", 0.25, 0.25, 0.25], ["Pd", "4b", 0.5, 0.5, 0.5], ["Ga", "4d", 0.75, 0.75, 0.75]], "relaxed_in": "r²SCAN", "starting_structure": "a calculated one from the Open Quantum Materials Database"}, "ground_state": {"method": "r²SCAN", "program": "dft", "energy_above_hull_meV_per_atom": 0, "magnetic_order": "none"}, "notes_on_the_results": {"notes": ["The crystal is so anisotropic that its polycrystal's shear modulus, and what follows from that, is only a rough guide."]}, "run_times": {"this_property": ["r²SCAN relaxation in a fixed cell for the elastic constants, 2 runs (4 atoms, 1,024 k-points): 34 s (3 steps) and 36 s (4 steps) on 4 vCPUs (Intel Xeon)."]}}